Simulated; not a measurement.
{"material": "amorphous SiO₂/largely crystalline HfO₂ with an oxide layer of 50% P and 50% Yb, at 3.6×10¹⁴ cations/cm²", "family": "thinner and thicker dipole layers between amorphous silica and largely crystalline hafnia", "design": {"dopant": "P", "codopant": "Yb", "share": 50, "cations": 4}, "added_cations_1e14_per_cm2": {"P": 1.81, "Yb": 1.81}, "method": "Learned potentials made this structure. NEP89 quenched the two films, and PET-MAD relaxed them, and then, with every mass set to 25 u, melted the middle of the stack at 5000 K, held it at 3200 K for 4.5 ps, cooled it to 1400 K in 9 ps and then to 100 K, and relaxed it. r²SCAN in VASP at 420 eV (PAW, Γ point, dipole correction) then relaxed it for up to 12 steps, towards 0.12 eV/Å. Atoms tagged 0 stayed where the potentials put them, and those tagged 2 moved as one body. A threshold shift is the vacuum step of a blank, which is the same stack with a layer of HfO₂, less this stack's. The learned potential is poor for open 4f shells, so it melted Lu in place of Yb, and only the DFT relaxation tells the two apart. There Yb is trivalent, with its 4f electrons held in the core, so their levels are left out of the gap. In trials with P alone, at eight cations a cell, no chain of bonds joined the silica to the hafnia in 3 of 16 cells. The shift of such a cell is that of two separate faces with the oxide between them, and not of a bonded gate stack. Our DFT code has no PAW file of Eu, Gd or Yb with 4f in the core, so VASP calculated these cells. The undoped ones are our DFT code's. The blank's layer has as many cations as this one. What HSE06 adds to the blank is taken from a blank with eight. No cell was tested for whether bonds still join the silica to the hafnia.", "check_against_measurements": "At this dose the method failed its check. With La, Al and Y, mean shifts from the blank were 0.165 V off, where predicting no shift gives 0.166, though the three came out in the measured order. From the stack with no layer, which wasn't the check's zero, they were 0.05 V off. The measured values were interpolated or scaled from other doses, and the other elements and quantities are unchecked at this one. No measured shift was compared for P. No measured shift was compared for Yb.", "limits": "There is no silicon channel, gate metal or fixed charge, and the layer was put at the interface by hand. The potentials have no explicit long-range electrostatics. PET-MAD's energies favour large dipoles more than r²SCAN's do, so it probably exaggerates differences between layers. The slab's free faces can set its gap. The melt's height is fixed by an assumed volume for each oxide, which the added thickness mostly repeats.", "note": "This is one small glass. Its step scatters from glass to glass by 0.6 to 1.2 V, depending on the layer, so only the mean of many is a prediction. A state's shares are of its weight inside VASP's PAW spheres, and another division would give other shares.", "zero_of_the_shifts": "The blank only adds HfO₂ to HfO₂, which should shift nothing, yet its vacuum step lies 0.21 ± 0.05 V from that of the stack with no layer, for an unknown cause. So the zero of these shifts is unsure by about that much, and those from the blank were mostly more negative than the measured ones. This layer's mean shift is negative from the blank and positive from the stack with no layer, so the calculation doesn't show which way it moves a threshold.", "threshold_shift_of_all_cells_V": {"mean": -0.205, "standard_error": 0.078, "cells": 126, "mean_from_the_stack_with_no_layer": 0.014}, "r2SCAN": {"vacuum_step_hafnia_less_silica_eV": 1.539, "slab_gap_eV": 2.306, "highest_filled_state_shares": {"Si": 0.0, "O": 0.93, "Hf": 0.06, "Yb": 0.0, "P": 0.0}, "lowest_empty_state_shares": {"Si": 0.41, "O": 0.59, "Hf": 0.0, "Yb": 0.0, "P": 0.0}, "threshold_shift_V": -2.47, "largest_force_left_eV_per_angstrom": 0.127, "dopants": {"P": {"effective_coordination_number": 3.96, "oxygen_bond_angstrom": 1.538, "share_of_its_oxygens_on_Si": 0.12, "share_of_its_oxygens_on_Hf": 0.62}, "Yb": {"effective_coordination_number": 4.8, "oxygen_bond_angstrom": 2.182, "share_of_its_oxygens_on_Si": 0.2, "share_of_its_oxygens_on_Hf": 0.6}}, "Si_O_Si_bridges": 45, "oxygens_on_one_Si": 5, "O_O_bonds": 0}, "structure_from_the_learned_potentials": {"cell_angstrom": [10.5, 10.5, 28.0], "elements": "Si O Si O O Si Si O Si O O O O Si O Si O O O O Si O Si O O Si Si Si O O O O Si O O Si O O O Si O O O Si O Si O O O O O O O Si Si O O O O O O O Si Si Si O Si O O Si O O O Hf O O O Hf Hf O Hf O O O O O O O O O O Hf O O O Hf O O O Hf O O O O O Hf O O O Hf O Hf O Hf Hf O Hf O O O O O Hf Hf O Hf Hf O O O Hf O Hf Hf O O Hf O O O Hf O Hf Hf Yb Yb P O O O O O O O O P", "tags": "000011000110111111111010000111101010110101001101010011001110000000001100122111212212122122211111112122112221221221221211122211112212211221222111111111111111", "positions_angstrom": [[4.75, 7.036, 8.608], [2.42, 5.132, 5.862], [0.911, 1.338, 6.127], [9.968, 1.146, 5.358], [8.219, 0.314, 11.919], [7.343, 5.657, 9.279], [4.015, 5.354, 6.239], [6.361, 6.863, 8.818], [9.177, 10.267, 5.791], [10.291, 7.728, 9.86], [5.592, 0.729, 11.804], [8.077, 5.046, 7.96], [1.432, 6.168, 14.094], [4.2, 0.716, 10.988], [6.482, 4.517, 10.055], [0.216, 7.865, 11.462], [3.165, 4.379, 10.22], [7.569, 7.848, 12.75], [4.514, 0.842, 9.384], [2.082, 8.877, 9.287], [2.532, 4.962, 8.921], [4.184, 5.686, 7.848], [2.931, 8.446, 10.606], [8.884, 2.545, 8.072], [4.571, 6.675, 5.451], [6.017, 2.934, 6.214], [1.333, 4.062, 6.455], [7.045, 1.235, 11.326], [1.854, 7.677, 11.56], [7.29, 5.293, 12.535], [3.513, 9.779, 11.276], [9.097, 10.41, 7.431], [1.543, 4.585, 14.097], [2.568, 8.235, 5.47], [3.322, 2.011, 11.415], [8.727, 3.839, 7.099], [10.378, 9.398, 11.763], [7.063, 1.182, 9.688], [7.56, 3.459, 6.01], [8.229, 6.625, 12.016], [10.188, 4.301, 6.462], [7.272, 2.752, 11.833], [1.618, 2.688, 5.621], [0.97, 7.788, 8.823], [1.709, 6.301, 8.874], [9.835, 0.405, 11.563], [4.386, 8.223, 7.547], [10.496, 1.241, 12.776], [6.209, 0.022, 7.466], [9.896, 0.847, 9.944], [0.701, 8.116, 7.288], [10.209, 9.089, 5.27], [2.315, 4.108, 12.694], [3.427, 3.61, 11.692], [6.171, 10.5, 5.836], [0.667, 1.459, 7.726], [8.237, 6.341, 10.402], [4.943, 4.032, 12.094], [4.062, 7.364, 10.038], [5.818, 1.536, 5.375], [7.659, 10.104, 5.26], [1.819, 3.884, 7.977], [4.148, 8.184, 5.925], [5.887, 1.155, 8.576], [1.2, 8.951, 5.984], [4.926, 4.071, 5.822], [9.696, 1.158, 8.317], [5.078, 9.391, 5.335], [9.865, 6.742, 12.239], [6.498, 4.148, 11.65], [1.77, 10.483, 5.996], [5.759, 2.565, 7.785], [6.867, 7.75, 19.114], [4.384, 2.445, 22.315], [0.384, 9.448, 20.727], [4.198, 4.124, 19.167], [3.779, 5.362, 16.989], [5.501, 9.369, 18.562], [7.05, 7.695, 21.212], [3.385, 8.38, 14.725], [4.387, 5.944, 22.314], [3.241, 0.696, 22.737], [1.725, 0.764, 18.958], [5.683, 7.693, 22.685], [9.248, 2.745, 17.502], [0.386, 5.947, 20.727], [5.635, 9.447, 20.728], [6.76, 4.156, 19.081], [0.431, 4.195, 22.682], [8.16, 2.445, 20.923], [8.163, 5.945, 20.922], [7.977, 7.444, 17.473], [10.298, 8.789, 14.685], [9.729, 8.092, 18.126], [2.498, 4.02, 15.305], [1.397, 7.841, 15.279], [4.477, 9.543, 16.686], [7.224, 9.472, 17.162], [8.491, 4.195, 22.735], [5.048, 5.865, 18.652], [5.632, 2.446, 20.728], [3.243, 7.696, 22.736], [9.037, 5.651, 17.944], [4.302, 0.699, 18.512], [0.381, 2.444, 20.724], [9.636, 2.444, 22.311], [3.24, 4.196, 22.74], [1.551, 7.691, 19.179], [5.682, 4.194, 22.684], [9.639, 9.444, 22.315], [6.825, 0.691, 19.117], [9.635, 5.944, 22.312], [0.434, 0.696, 22.684], [5.271, 2.541, 18.685], [1.799, 4.195, 21.211], [2.913, 9.446, 20.925], [7.809, 4.145, 17.25], [5.635, 5.944, 20.727], [3.899, 2.775, 16.859], [4.377, 7.736, 18.71], [1.11, 4.172, 18.868], [8.493, 0.697, 22.739], [4.386, 9.445, 22.313], [7.049, 0.695, 21.213], [1.143, 1.713, 16.462], [8.018, 0.853, 17.424], [0.617, 9.414, 18.574], [4.97, 4.324, 15.08], [2.91, 2.446, 20.926], [2.913, 5.944, 20.925], [0.444, 6.102, 18.469], [5.683, 0.697, 22.686], [1.799, 0.694, 21.21], [2.949, 0.648, 16.967], [9.708, 0.464, 18.462], [8.161, 9.446, 20.931], [1.801, 7.695, 21.21], [6.658, 2.381, 17.14], [8.492, 7.692, 22.738], [0.433, 7.696, 22.683], [7.048, 4.195, 21.21], [0.234, 3.64, 14.297], [10.438, 1.748, 14.773], [0.424, 2.301, 18.468], [6.577, 5.785, 14.848], [8.158, 9.151, 14.422], [4.356, 9.526, 15.11], [6.455, 5.908, 17.106], [7.843, 7.41, 15.482], [1.089, 6.579, 16.719], [7.904, 4.404, 15.337], [8.795, 0.812, 15.389], [3.549, 0.372, 14.975], [1.715, 9.498, 16.867], [5.719, 9.445, 14.478], [3.836, 4.148, 16.078]]}, "structure_after_r2SCAN": {"cell_angstrom": [10.5, 10.5, 28.0], "elements": "Si O Si O O Si Si O Si O O O O Si O Si O O O O Si O Si O O Si Si Si O O O O Si O O Si O O O Si O O O Si O Si O O O O O O O Si Si O O O O O O O Si Si Si O Si O O Si O O O Hf O O O Hf Hf O Hf O O O O O O O O O O Hf O O O Hf O O O Hf O O O O O Hf O O O Hf O Hf O Hf Hf O Hf O O O O O Hf Hf O Hf Hf O O O Hf O Hf Hf O O Hf O O O Hf O Hf Hf Yb Yb P O O O O O O O O P", "tags": "000011000110111111111010000111101010110101001101010011001110000000001100122111212212122122211111112122112221221221221211122211112212211221222111111111111111", "positions_angstrom": [[4.75, 7.036, 8.608], [2.42, 5.132, 5.862], [0.911, 1.338, 6.127], [9.968, 1.146, 5.358], [8.223, 0.317, 11.878], [7.324, 5.633, 9.248], [4.015, 5.354, 6.239], [6.361, 6.863, 8.818], [9.177, 10.267, 5.791], [10.284, 7.777, 9.848], [5.608, 0.765, 11.775], [8.077, 5.046, 7.96], [1.48, 6.133, 13.798], [4.214, 0.688, 10.974], [6.418, 4.505, 9.976], [0.19, 7.897, 11.475], [3.166, 4.363, 10.204], [7.58, 8.011, 12.314], [4.52, 0.802, 9.361], [2.115, 8.858, 9.255], [2.494, 4.956, 8.947], [4.184, 5.686, 7.848], [2.927, 8.433, 10.608], [8.884, 2.545, 8.072], [4.571, 6.675, 5.451], [6.017, 2.934, 6.214], [1.333, 4.062, 6.455], [7.063, 1.252, 11.306], [1.826, 7.674, 11.521], [7.208, 5.375, 12.403], [3.545, 9.75, 11.262], [9.097, 10.41, 7.431], [1.419, 4.559, 13.929], [2.568, 8.235, 5.47], [3.318, 1.971, 11.35], [8.727, 3.839, 7.099], [10.43, 9.454, 11.719], [7.072, 1.197, 9.664], [7.56, 3.459, 6.01], [8.221, 6.656, 11.876], [10.188, 4.301, 6.462], [7.302, 2.788, 11.764], [1.618, 2.688, 5.621], [0.97, 7.788, 8.823], [1.682, 6.29, 8.836], [9.842, 0.445, 11.565], [4.386, 8.223, 7.547], [10.442, 1.346, 12.742], [6.209, 0.022, 7.466], [9.892, 0.873, 9.924], [0.701, 8.116, 7.288], [10.209, 9.089, 5.27], [2.235, 3.988, 12.594], [3.413, 3.557, 11.663], [6.171, 10.5, 5.836], [0.667, 1.459, 7.726], [8.332, 6.215, 10.303], [4.932, 4.01, 12.022], [4.046, 7.34, 10.025], [5.818, 1.536, 5.375], [7.659, 10.104, 5.26], [1.819, 3.884, 7.977], [4.148, 8.184, 5.925], [5.887, 1.155, 8.576], [1.2, 8.951, 5.984], [4.926, 4.071, 5.822], [9.696, 1.158, 8.317], [5.078, 9.391, 5.335], [9.839, 6.721, 12.178], [6.475, 4.152, 11.572], [1.77, 10.483, 5.996], [5.759, 2.565, 7.785], [6.843, 7.536, 18.683], [4.36, 2.228, 21.901], [0.36, 9.232, 20.313], [4.214, 3.914, 18.802], [3.77, 5.187, 16.677], [5.46, 9.15, 18.164], [7.026, 7.478, 20.798], [3.31, 8.285, 14.309], [4.362, 5.727, 21.9], [3.217, 0.479, 22.323], [1.674, 0.572, 18.551], [5.659, 7.477, 22.27], [9.332, 2.554, 16.791], [0.362, 5.73, 20.312], [5.61, 9.231, 20.314], [6.775, 3.907, 18.685], [0.407, 3.978, 22.267], [8.136, 2.228, 20.509], [8.138, 5.728, 20.507], [7.939, 7.211, 17.05], [10.185, 8.557, 14.4], [9.657, 7.919, 17.72], [2.277, 3.914, 15.176], [1.332, 7.757, 15.004], [4.435, 9.347, 16.296], [7.2, 9.25, 16.704], [8.466, 3.978, 22.32], [5.03, 5.668, 18.304], [5.607, 2.229, 20.314], [3.218, 7.479, 22.322], [9.012, 5.44, 17.482], [4.27, 0.484, 18.132], [0.357, 2.227, 20.31], [9.612, 2.227, 21.897], [3.216, 3.979, 22.325], [1.486, 7.503, 18.77], [5.658, 3.977, 22.27], [9.614, 9.227, 21.901], [6.78, 0.437, 18.71], [9.611, 5.727, 21.898], [0.41, 0.479, 22.27], [5.245, 2.322, 18.309], [1.775, 3.978, 20.797], [2.888, 9.229, 20.51], [7.786, 3.918, 16.868], [5.61, 5.728, 20.313], [3.795, 2.576, 16.556], [4.348, 7.533, 18.308], [1.032, 3.963, 18.443], [8.468, 0.48, 22.325], [4.362, 9.229, 21.899], [7.025, 0.478, 20.799], [1.114, 1.543, 16.11], [7.96, 0.605, 17.036], [0.541, 9.208, 18.204], [4.733, 4.07, 14.717], [2.885, 2.229, 20.512], [2.889, 5.727, 20.51], [0.395, 5.899, 18.082], [5.658, 0.48, 22.272], [1.774, 0.478, 20.795], [2.91, 0.465, 16.614], [9.65, 0.335, 18.087], [8.137, 9.229, 20.516], [1.777, 7.478, 20.796], [6.655, 2.155, 16.79], [8.468, 7.476, 22.324], [0.409, 7.48, 22.268], [7.024, 3.978, 20.796], [0.028, 3.76, 14.102], [10.167, 1.914, 14.74], [0.379, 2.086, 18.079], [6.345, 5.54, 14.611], [8.01, 9.048, 14.202], [4.298, 9.39, 14.731], [6.434, 5.647, 16.772], [7.67, 7.171, 15.065], [1.033, 6.395, 16.354], [7.68, 4.104, 14.95], [8.669, 0.585, 15.052], [3.54, 0.255, 14.631], [1.668, 9.322, 16.513], [5.649, 9.312, 14.079], [3.683, 3.951, 15.803]]}, "run_times": ["melt and quench of 2 cells with the learned potential PET-MAD, 64 runs (156 atoms): 1,892 to 5,159 s each on 4 vCPUs (AMD EPYC, Intel Xeon).", "r²SCAN relaxation in VASP, 128 runs (156 atoms): 728 to 9,802 s each on 16 vCPUs (AMD EPYC, Intel Xeon).", "HSE06 single point in VASP, 4 runs (156 atoms): 1,035 to 1,265 s each on 16 vCPUs (AMD EPYC, Intel Xeon)."]}